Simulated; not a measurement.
{"formula": "YPtAuZn", "space_group": "R3m", "property": "Mössbauer parameters", "of": {"nucleus": "197Au"}, "method": {"name": "r²SCAN", "program": "dft", "known_error": "Those of linear gold(I) were 11 to 38% too small, and those of square-planar gold(III) up to 1.9 mm/s off, most of all where the measured one is near zero."}, "notes": ["Spin–orbit coupling is left out, which can move the gradients at and beside Pt and Au. In our tests it moved some heavy elements' by next to nothing, and Bi's in Bi₂Se₃ by over half.", "The line was fitted to shifts from −1.47 to +2.45 mm/s, so one outside that range may be further off."], "structure": {"cell": {"a": 4.436, "c": 13.709}, "sites": [["Y", "3a", 0, 0, 0], ["Pt", "3a", 0, 0, 0.2159], ["Au", "3a", 0, 0, 0.7822], ["Zn", "3a", 0, 0, 0.5219]], "relaxed_in": "r²SCAN", "starting_structure": "a calculated one from the Alexandria database"}, "values": {"sites": {"Au": {"isomer_shift_mm_per_s": null, "quadrupole_splitting_mm_per_s": 1.83, "Vzz_1e21_V_per_m2": 17.2, "asymmetry": 0, "Vzz_axis": "along c (towards a neighbouring Y)"}}}, "ground_state": {"method": "r²SCAN", "program": "dft", "energy_above_hull_meV_per_atom": 71, "magnetic_order": "none"}, "notes_on_the_results": {"notes": ["The parameters are for atoms at rest. Velocities are for the γ ray of 77.3 keV. The splitting has the sign of eQVzz, for the ground level's tabulated quadrupole moment Q of +547 mb (Stone, IAEA, INDC(NDS)-0833, 2021).", "At Au the isomer shift comes out as +4.92 mm/s.", "By Löwdin's projections in the DFT code, Au's d orbitals hold 9.67 electrons, and dxy + dx²−y² − (dxz + dyz)/2 − dz² is 0.00, with z along the axis of Vzz. These counts move charge from anions to cations, so they compare only between sites with like neighbours, and to about 0.03 electron. A positive imbalance makes Vzz more positive, but uneven p orbitals, which aren't counted, often outweigh it.", "The isomer shift is against a source in Pt, from the density at the nucleus by a straight line that is fitted to the measured shifts of 12 sites. It misses those by nearly a fifth of their range, so the shift isn't given as a value."]}, "run_times": {"this_property": ["r²SCAN single point with electric field gradients (4 atoms, 12,500 k-points): 2.1 min on 4 vCPUs (Intel Xeon).", "r²SCAN single point with electric field gradients on a coarser k-mesh as a check (4 atoms, 5,400 k-points): 43 s on 4 vCPUs (Intel Xeon).", "r²SCAN single point (4 atoms, 2,700 k-points): 42 s on 4 vCPUs (AMD EPYC).", "Together these used 14 vCPU-minutes."]}}